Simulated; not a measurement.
{"formula": "Sr2Pt3Au4", "space_group": "Fmmm", "property": "plasma frequency and Fermi velocity", "method": {"name": "r²SCAN", "program": "The DFT code and BoltzTraP2 26.3.1", "known_error": "In our tests on 28 metals, its plasma frequencies missed the measured ones by 13% in the median and were mostly too high, most of all in the magnets Fe and FeSn, at 1.7 and 2.6 times the measured."}, "notes": ["BoltzTraP2 interpolated the bands from 195 irreducible k-points. The sums over the Fermi surface are at 300 K, without spin–orbit coupling. The plasma frequency is Drude's, unscreened. All electrons are taken to have one mean free path λ, which isn't calculated. Correlations that make electrons heavier are left out."], "values": {"plasma_frequency_eV": 3.79, "rms_fermi_velocity_1e5_m_per_s": 6.37, "resistivity_times_mean_free_path_1e-16_ohm_m2": 22.7, "lowest_plasma_frequency_eV": 3.57, "highest_plasma_frequency_eV": 3.91, "resistivity_times_mean_free_path_along_best_axis_1e-16_ohm_m2": 19.7, "resistivity_times_mean_free_path_along_worst_axis_1e-16_ohm_m2": 25.2}, "structure": {"cell": {"a": 5.498, "b": 9.447, "c": 13.953}, "sites": [["Sr", "8i", 0, 0, 0.3712], ["Pt", "4a", 0, 0, 0], ["Pt", "8e", 0.25, 0.25, 0], ["Au", "16m", 0, 0.1667, 0.1694]], "relaxed_in": "r²SCAN", "starting_structure": "a calculated one from the Alexandria database"}, "ground_state": {"method": "r²SCAN", "program": "dft", "energy_above_hull_meV_per_atom": 27, "magnetic_order": "none"}, "notes_on_the_results": {"notes": ["The plasma frequency is 3.91 eV along c, 3.87 along b and 3.57 along a, with a root mean square of 3.79. On their own k-mesh, these sums have 0.27 states per eV and atom at the Fermi level.", "The resistivity times λ is 19.7 × 10⁻¹⁶ Ω m² along b, 23.9 along c and 25.2 along a, with a harmonic mean of 22.7."]}, "run_times": {"this_property": ["r²SCAN single point with band energies (9 atoms, 245 k-points, bands at 88 k-points): 32 s on 4 vCPUs (AMD EPYC).", "r²SCAN single point with band energies, 2 runs (9 atoms, 245 k-points): 14 s (bands at 195 k-points) and 22 s (bands at 320 k-points) on 16 vCPUs (AMD EPYC).", "BoltzTraP2, band interpolation and Boltzmann transport, 2 runs (9 atoms, 5 bands): 8 s (88 irreducible k-points) and 8 s (195 irreducible k-points) on 4 vCPUs (AMD EPYC).", "Together these used 13 vCPU-minutes."]}}